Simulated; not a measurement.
{"formula": "Rb3Np2ZrSe6", "space_group": "C2/m", "property": "electric field gradients and quadrupole couplings", "method": {"name": "r²SCAN+rVV10", "program": "dft", "known_error": "In our tests on 74 crystals, none a known magnet or with a U, 83 quadrupole couplings lay typically 10% from the measured ones, but small ones can be far off, and in four salts with nearly degenerate d orbitals Fe's Mössbauer splittings were mostly 1.6 to 3 times too large."}, "notes": ["The gradients are for atoms at rest. Vzz is the tensor's principal value of largest size. A coupling is the size of eQVzz/h, for the isotope's tabulated quadrupole moment Q (Stone, IAEA, INDC(NDS)-0833, 2021). A site's number counts its element's sites in the structure's order.", "Spin–orbit coupling is left out, which can move the gradients at and beside Np. In our tests it moved some heavy elements' by next to nothing, and Bi's in Bi₂Se₃ by over half.", "The gradients are those of the magnetic state, whose order, uneven filling of the orbitals or slight distortion can give a site a gradient or an asymmetry that the structure's symmetry forbids. Where it makes a site's atoms differ, the largest is given. An NQR line leaves out the hyperfine field of that order, which would split it.", "The remaining notes are on the crystal's structure and ground state.", "A partly filled 5f shell has several states in r²SCAN, and a calculation can end in one that is up to 0.1 eV per atom above the lowest, with another gap and another ranking of the magnetic orders. In our tests, r²SCAN's volumes for metals with moments on uranium, plutonium or americium ran from 6% too small to 15% too large.", "The ground state's moments on neptunium are the spins alone, without the orbital moments that spin–orbit coupling brings. The real moments on neptunium, and their order, may be quite different, and in many such metals they vanish.", "DFT can miss strong correlation in the 5f bands of neptunium, so the real states at the Fermi level may be quite different.", "r²SCAN+rVV10 can give a metal moments that are too large, or that the real one lacks, and can choose the wrong order."], "caution": "Some of these results are doubtful; see the notes after them.", "structure": {"cell": {"a": 7.31, "b": 12.53, "c": 8.269, "beta": 106.65}, "sites": [["Rb", "2a", 0, 0, 0], ["Rb", "4g", 0, 0.3303, 0], ["Np", "4h", 0, 0.1702, 0.5], ["Zr", "2d", 0, 0.5, 0.5], ["Se", "4i", 0.2523, 0, 0.6971], ["Se", "8j", 0.2274, 0.3414, 0.7002]], "relaxed_in": "r²SCAN+rVV10", "starting_structure": "a calculated one from the Alexandria database"}, "values": {"sites": {"Rb1": {"Vzz_1e21_V_per_m2": -6.06, "asymmetry": 0.22, "Vzz_axis": "at 39° to its shortest bond (to Se)", "isotope": "87Rb", "quadrupole_coupling_size_MHz": 19.6, "highest_NQR_line_MHz": 9.86}, "Rb2": {"Vzz_1e21_V_per_m2": -5.46, "asymmetry": 0.04, "Vzz_axis": "at 40° to its shortest bond (to Se)", "isotope": "87Rb", "quadrupole_coupling_size_MHz": 17.6, "highest_NQR_line_MHz": 8.82}, "Np": {"Vzz_1e21_V_per_m2": null}, "Zr": {"Vzz_1e21_V_per_m2": 3.97, "asymmetry": 0.36, "isotope": "91Zr", "quadrupole_coupling_size_MHz": 16.9, "highest_NQR_line_MHz": 4.94}, "Se1": {"Vzz_1e21_V_per_m2": 3.51, "asymmetry": 0.08}, "Se2": {"Vzz_1e21_V_per_m2": 5.2, "asymmetry": 0.41}}}, "ground_state": {"method": "r²SCAN+rVV10", "program": "dft", "energy_above_hull_meV_per_atom": 30, "magnetic_order": "ferromagnetic", "kind_of_order_is_decided_in_this_method": false}, "notes_on_the_results": {"notes": ["In 10²¹ V/m², Vzz comes out as +7.92 (asymmetry 0.90) at Np. That isn't given as a value, since the f shell may be partly filled, and this calculation can't be relied on for which of its orbitals are filled.", "At Zr, Se1 and Se2, a coarser mesh of k-points may change the gradient by up to a quarter, or by 0.04 × 10²¹ V/m² where it is small.", "Where the asymmetry is near 1, Vzz's sign and axis say little.", "The remaining notes are on the crystal's structure and ground state.", "The magnetic order is undecided, since the lowest states are too close to rank with confidence."]}, "run_times": {"this_property": ["r²SCAN+rVV10 single point with electric field gradients, 2 runs (12 atoms, spin-polarised): 2.5 min (567 k-points) and 3.8 min (240 k-points) on 16 vCPUs."]}}